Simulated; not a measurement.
{"formula": "FePd3", "space_group": "Pm-3m", "property": "relaxed structure and ground state", "method": {"name": "optB88-vdW", "program": "VASP 6.6.1", "in_general": "The crystal is relaxed with density functional theory in VASP, a plane-wave PAW code, using optB88-vdW, a nonlocal van der Waals functional, with spin. DFT starts from a learned potential's guess (PET-MAD or PET-OMat) where that lies near the starting structure, and from the starting structure too where the guess goes far. A few collinear magnetic orders are tried wherever a moment survives, and the relaxation keeps the starting symmetry unless such an order lowers it. All this is at 0 K, for perfectly ordered crystals, without zero-point energy, spin–orbit coupling or a Hubbard U. VASP gives the energies, forces and stresses, and our own optimiser moves the atoms and the cell, with the stress corrected for the finite cutoff.", "caveats": ["This functional's exchange is a GGA's, which makes a magnetic insulator's gap far too narrow, or closes it. In our test rev-vdW-DF2 gave NiCl₂ 1.0 eV, where HSE06 gave 4.2."]}, "notes": ["This functional's exchange is a GGA's, which makes a magnetic insulator's gap far too narrow, or closes it. In our test rev-vdW-DF2 gave NiCl₂ 1.0 eV, where HSE06 gave 4.2."], "values": {"volume_Å3_per_atom": 14.67, "density_g_per_cm3": 10.62, "formation_energy_eV_per_atom": -0.091, "band_gap_eV": 0.0, "magnetic_order": "ferromagnetic", "net_spin_moment_μB_per_formula_unit": 4.26, "largest_atomic_spin_moment_μB": 3.3}, "structure": {"cell": {"a": 3.886}, "sites": [["Fe", "1a", 0, 0, 0], ["Pd", "3c", 0, 0.5, 0.5]], "relaxed_in": "optB88-vdW", "starting_structure": "a calculated one from the Materials Project", "before_relaxation": {"space_group": "Pm-3m", "cell": {"a": 3.865}, "sites": [["Fe", "1a", 0, 0, 0], ["Pd", "3c", 0, 0.5, 0.5]]}}, "notes_on_the_results": {"notes": ["Relaxed FePd₃: space group Pm-3m, 4 atoms in the primitive cell, 14.67 Å³ per atom, 10.62 g/cm³", "Neighbours: Fe has 12 Pd at 2.75 Å [cuboctahedron]. Pd has 4 Fe at 2.75 Å and 8 Pd at 2.75 Å [cuboctahedron]. The shortest Fe–Fe distance is 3.89 Å.", "Formation energy: −0.091 eV per atom, from ferromagnetic bcc Fe (space group Im-3m) and fcc Pd (space group Fm-3m, ferromagnetic in optB88-vdW, unlike the real metal).", "Magnetism: ferromagnetic, with a net moment of 4.26 μB per formula unit (μ₀M = 0.847 T). The moments within atomic spheres, whose radii are about 0.4 of each atom's shortest bond and so grow with it, are Fe 3.30, Pd 0.35 μB.", "This is the lowest state found from seven collinear starts. On the structure relaxed from parallel spins, rougher runs with fewer k-points give the states these energies in meV per Fe, by the share of Fe–Fe pairs that are opposed: parallel, 0; 1/3 at 3.89 Å, +24; 1/6 at 3.89 Å, +58; 2/3 at 3.89 Å, +60; all at 3.89 Å, +110. With each relaxed and with the full k-points, the best other state lies 49 meV per Fe higher. The list leaves out the state without moments, which lies at +1388.", "Band gap (optB88-vdW): none, so it is a metal. The density of states at the Fermi level, averaged over about 0.1 eV, is 0.73 per eV per atom. Its spin polarisation is 53%, in favour of the minority spin."]}, "run_times": {"this_calculation": ["VASP, optB88-vdW single point, 12 runs: from 23 s (4 atoms, 5×5×5 k-mesh, spin-polarised, light settings) to 13 min (8 atoms, 384 k-points, spin-polarised) on 16 vCPUs, summing to 39 min.", "VASP, optB88-vdW single point (16 atoms, 128 k-points, spin-polarised, light settings): 4.6 min on 32 vCPUs (Intel Xeon).", "The learned potential PET-OMat, finite-difference Hessian to precondition DFT's relaxation, 3 runs: from 8 s to 11 s (both of those: 4 atoms) on 4 vCPUs (AMD EPYC), summing to 27 s.", "VASP, optB88-vdW relaxation, 4 runs (spin-polarised, 3 steps): from 2.1 min (4 atoms, 500 k-points) to 18 min (8 atoms, 192 k-points) on 16 vCPUs, summing to 31 min.", "VASP, optB88-vdW single point with band energies (4 atoms, 2,048 k-points, bands at 85 k-points, spin-polarised): 1.7 min on 16 vCPUs (Intel Xeon).", "Together these used 21 vCPU-hours."]}}